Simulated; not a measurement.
{"formula": "Co2Pd2AsP", "space_group": "P4mm", "property": "Bader charges", "method": {"name": "r²SCAN, with Bader's analysis of the density", "program": "our DFT code", "known_error": "In our tests on over 100 crystals, our DFT code's and VASP's mean charges of an element differed by 0.01 e in the median, and by about 0.3 e at most, in perchlorates, where our DFT code's match a calculation with all the electrons."}, "notes": ["A Bader charge is not an oxidation state: in a salt it's usually smaller, and in an alloy it also counts how the atoms share the space.", "Our own script averages the atoms' charges, and gives any maximum of the density on a bond between two like atoms of a non-metal or metalloid to those atoms.", "Electrons between the atoms, as in an electride, count as an atom's unless the density has a maximum there."], "structure": {"cell": {"a": 3.626, "c": 5.969}, "sites": [["Co", "2c", 0.5, 0, 0], ["Pd", "1a", 0, 0, 0.3504], ["Pd", "1b", 0.5, 0.5, 0.5936], ["As", "1a", 0, 0, 0.7593], ["P", "1b", 0.5, 0.5, 0.2055]], "relaxed_in": "r²SCAN", "starting_structure": "a calculated one from the Open Quantum Materials Database"}, "values": {"mean_charges_e": {"Co": 0.14, "Pd": 0.02, "As": -0.14, "P": -0.2}, "mean_basin_volumes_Å3": {"Co": 10.0, "Pd": 15.5, "As": 14.6, "P": 12.7}}, "ground_state": {"method": "r²SCAN", "program": "our DFT code", "energy_above_hull_meV_per_atom": 0, "magnetic_order": "none"}, "run_times": {"this_property": ["Our DFT code, r²SCAN single point with Bader charges (6 atoms, 1,210 k-points): 33 s on 4 vCPUs (AMD EPYC)."]}}